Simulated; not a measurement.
{"formula": "As2S3", "space_group": "P-1", "property": "point defect", "of": {"defect": "S on As's site", "site": ["As", "2i", 0.1881, 0.8271, 0.1626]}, "method": {"name": "r²SCAN+rVV10 supercell at one k-point, searched from several starting structures in PBEsol, corrected for its size, and set against HSE06's band edges", "program": "VASP 6.6.1, with our DFT code for the band edges and the permittivity, and pydefect 0.10.1 for the correction", "known_error": "This sort of defect wasn't checked systematically, but donors' levels deeper than 0.1 eV were 0.4 eV from measured ones on average, and anion vacancies' 0.6 eV, and localised holes were up to 0.8 eV too deep; formation energies were 0.5 eV off for Schottky and Frenkel pairs, nearly all in halides, and a like calculation of neutral oxygen vacancies was 0.8 eV off."}, "notes": ["Charges from +1 to −1 were calculated, in a supercell of 60 atoms whose images lie 10.5 Å apart. There, at one mean-value k-point, away from Γ, VASP relaxed twelve defect structures with PBEsol, and then, with r²SCAN+rVV10, the best at each charge that the defect held. A relaxation stops, often at its first step in the second functional, once it is predicted to gain under 4 meV more in the first or 8 meV in the second, and that gain is counted. One that runs out of steps may have up to 50 meV left. The size correction (after Kumagai and Oba) uses a static permittivity of 5.6 to 9.5 by axis. Of three sites it is on the one that is lowest at a charge of +1, by 0.00 and 0.01 eV in PBEsol. Its other charges were started only there, and on another site its levels may differ. Of the four sites that As has, only three were calculated.", "The remaining notes are on the crystal's structure and ground state.", "A real form can lie above another if it is made at high pressure or temperature. DFT can also misrank two forms, as r²SCAN puts rutile above anatase, and hcp Co above bcc.", "The gap in r²SCAN+rVV10 is typically 20 to 30% too narrow, by our tests."], "caution": "Some of these results are doubtful; see the notes after them.", "structure": {"cell": {"a": 5.759, "b": 8.807, "c": 10.266, "alpha": 77.9, "beta": 76.19, "gamma": 89.85}, "sites": [["As", "2i", 0.0648, 0.1369, 0.3318], ["As", "2i", 0.1881, 0.8271, 0.1626], ["As", "2i", 0.3766, 0.6764, 0.8339], ["As", "2i", 0.3911, 0.3616, 0.6723], ["S", "2i", 0.0543, 0.2759, 0.6262], ["S", "2i", 0.0985, 0.0804, 0.1213], ["S", "2i", 0.2475, 0.4236, 0.881], ["S", "2i", 0.2427, 0.3802, 0.2523], ["S", "2i", 0.311, 0.7761, 0.6228], ["S", "2i", 0.4986, 0.1182, 0.7556]], "relaxed_in": "r²SCAN+rVV10", "starting_structure": "a measured one from the Crystallography Open Database"}, "values": {"host_band_gap_eV": 2.64, "stable_charges": [1, 0, -1], "transition_levels": [{"charges": "+1/0", "above_valence_band_eV": null, "below_conduction_band_eV": null}, {"charges": "0/-1", "above_valence_band_eV": 1.18, "below_conduction_band_eV": 1.46, "kind": "hole localised at the defect"}], "formation_energy_with_fermi_level_at_valence_band_top_eV": {"+1": 0.33, "0": 1.28, "-1": 2.46}, "formation_energy_with_fermi_level_in_mid_gap_eV": 1.14, "growth_for_these_energies": {"favours_the_defect": "most", "chemical_potentials_from_elements_at_0_K_eV": {"S": 0.0, "As": -0.42}, "in_equilibrium_with": ["elemental S"]}, "opposite_growth": {"chemical_potentials_from_elements_at_0_K_eV": {"S": -0.18, "As": -0.14}, "in_equilibrium_with": ["solid As₄S₄ from the Materials Project"], "adds_to_formation_energy_eV": 0.45}, "unpaired_electrons": {"+1": 0, "0": 1, "-1": 0}, "capture_of_a_carrier": {"charge_before": 0, "captures": "electron", "zero_phonon_line_eV": 1.46, "relaxation_energy_eV": 0.69, "mean_phonon_energy_meV": 21, "huang_rhys_factor": null, "classical_barrier_to_nonradiative_capture_eV": 0.21, "emission_peak_if_radiative_eV": 0.77, "emission_width_at_300_K_eV": 0.46}}, "ground_state": {"method": "r²SCAN+rVV10", "program": "our DFT code", "energy_above_hull_meV_per_atom": 6, "magnetic_order": "none"}, "notes_on_the_results": {"notes": ["Aligned by the mean electrostatic potential, HSE06's valence-band top lies 0.31 eV below r²SCAN+rVV10's, and its conduction-band bottom 0.30 eV above r²SCAN+rVV10's, whose gap is 2.03 eV with the supercell's settings. Unless it is said below, a deep level stays put while those edges move, so its depth changes by that edge's shift.", "The level (+1/0) isn't settled, since if the localised hole comes out too deep, it comes out too near the valence band. The crossing (+1/−1) doesn't depend on that, and lies 1.06 eV above the valence-band top. At the level (0/−1) the hole is localised on a single S (one with 2 As neighbours). Its energy is taken from the orbital that it empties, in the distorted cell with that orbital filled, since r²SCAN would spread it out, and moves with the valence-band top from r²SCAN to HSE06.", "At a charge of +1, it has 3 S at 2.05 to 2.10 Å, where As had 3 S at 2.26 to 2.28 Å, and lies 0.3 Å off the site. At a charge of −1, it has 2 S at 2.04 Å, where As had 3 S at 2.26 to 2.28 Å (of which 1 S is now 3.33 Å away), and lies 0.7 Å off the site, and one As atom has moved 1.2 Å towards the defect's site. At a charge of 0 the defect has the localised hole. 54% of its orbital is on one S, with 27% in all on two more S nearby. The first S's 2 bonds to As, of 2.27 to 2.32 Å, change by between −0.08 and +1.16 Å. The angle between those two bonds opens from 102° to 126°. A bond forms between one As and one S, which close from 3.38 to 2.27 Å. A bond breaks between one As and one S, which part from 2.32 to 3.48 Å.", "At a charge of 0 the defect can capture an electron from the conduction-band bottom, which frees 1.46 eV. The atoms then move, by 15.0 amu^½ Å in mass-weighted distance, and give 0.69 eV to phonons, so the emission peaks at 0.77 eV. Of that relaxation, 0.12 eV is the correction for the cell's size, mostly for the ions' polarisation beyond it. The motion and its forces are only those within the cell. By the forces that set off that motion, the phonons' mean energy is 21 meV, and so the Huang–Rhys factor is 33. That makes the band 0.28 eV wide at half its height in the cold, and 0.46 eV at 300 K. The two states' parabolas cross 0.21 eV up, which is the classical barrier to capture without light. Any error in HSE06's gap passes into these energies. Stiff modes rule the phonons' mean energy, and far softer ones the atoms' motion, so that Huang–Rhys factor can't be trusted. In our tests in GaN, this method's emission peaks were 0.15 to 0.9 eV too low.", "At a charge of +1 at least one starting structure didn't settle, or rearranged the whole cell, and is left out.", "These numbers aren't settled, and are only for information. Counted from the valence-band top, the runs put the level (+1/0) at 0.95 eV.", "With the Fermi level less than 0.18 eV below the conduction-band bottom its energy is below zero, so it would form until it had pushed the Fermi level back.", "The charge 0 is stable by only 0.11 eV, which is within this method's error, so it may not be stable at all. Only the nearest neighbours are listed, so longer bonds may be left out. HSE06 often makes so wide a gap too narrow, by a few tenths of an eV or, in the widest, by over 2 eV, so levels may lie further from one edge or both than is given, and one just inside the true gap may be missed. The edges' error also passes into the formation energies of charged states, and of those with a shallow or localised carrier.", "The remaining notes are on the crystal's structure and ground state.", "The crystal lies 6 meV per atom above another structure of this formula, a measured one (COD 9008211) in space group P2_1/c."]}, "run_times": {"this_property": ["Our DFT code, r²SCAN single point (20 atoms, 24 k-points): 14 s on 4 vCPUs (AMD EPYC).", "Our DFT code, r²SCAN single point (20 atoms, 84 k-points): 11 s on 16 vCPUs (AMD EPYC).", "Our DFT code, r²SCAN single point with band energies, 4 runs (20 atoms): from 8 s (24 k-points, bands at 30 k-points) to 17 s (24 k-points, bands at 85 k-points) on 16 vCPUs (AMD EPYC), summing to 44 s.", "Our DFT code, HSE06 single point with band energies (20 atoms, 24 k-points, bands at 3 k-points): 2.2 min on 32 vCPUs (AMD EPYC).", "Our DFT code, r²SCAN DFPT Γ-point phonons, permittivity and Born charges with their ground state (20 atoms, 36 k-points, further k-points of its own for the field's response): 1.7 min on 16 vCPUs (AMD EPYC).", "pydefect, finite-size charge corrections, 19 runs: 2 to 3 s each on 4 vCPUs (Intel Xeon), summing to 42 s.", "Its runs, timed or not, include those on the perfect crystal, and any on an element, but not those behind its hull of competing phases."]}}